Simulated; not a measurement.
{"formula": "C16H13F6N5O", "space_group": "P1", "property": "refractive index and optical absorption", "method": {"name": "r²SCAN+rVV10 by independent particles, moved to HSE06's gap, without excitons, local fields, phonons or spin–orbit coupling", "program": "dft", "known_error": "In our tests on three crystals of molecules or rare-gas atoms the refractive index was 6 to 9% too high, partly because their relaxed cells are denser than the measured ones."}, "notes": ["Local fields, which are strong in a molecule or a molecular ion, would lower the index most along its bonds, and can halve the birefringence, though they hardly changed a carbonate's.", "The onsets rest on HSE06's gap, which is too narrow in such crystals, and leave out excitons, which lower a real edge and so take back much of that error, or reverse it. In our two tests, that gap lay 0.3 and 0.4 eV above the measured edge of absorption.", "Coordinates of k are in the reciprocal axes of the conventional cell.", "The remaining notes are on the crystal's structure and ground state.", "In a crystal of molecules, the gap in r²SCAN+rVV10 was typically 35 to 45% narrower than by G₀W₀ in our tests."], "structure": {"cell": {"a": 4.562, "b": 5.583, "c": 15.084, "alpha": 97.84, "beta": 90.84, "gamma": 91.79}, "sites": [["C", "1a", 0, 0, 0], ["C", "1a", -0.0058, 0.3372, 0.1583], ["C", "1a", 0.0325, 0.9819, 0.3582], ["C", "1a", 0.0827, 0.2904, 0.4861], ["C", "1a", 0.1182, 0.2407, 0.8373], ["C", "1a", 0.161, 0.0691, 0.4403], ["C", "1a", 0.1634, 0.3977, 0.0787], ["C", "1a", 0.2979, 0.2798, 0.9237], ["C", "1a", 0.6919, 0.0291, 0.2283], ["C", "1a", 0.7528, 0.3351, 0.3673], ["C", "1a", 0.7808, 0.9297, 0.6735], ["C", "1a", 0.7798, 0.8826, 0.7685], ["C", "1a", 0.8228, 0.1145, 0.3194], ["C", "1a", 0.8774, 0.9113, 0.9089], ["C", "1a", 0.8758, 0.4265, 0.4498], ["C", "1a", 0.9063, 0.0704, 0.1546], ["H", "1a", 0.0987, 0.8086, 0.3243], ["H", "1a", 0.1028, 0.9661, 0.1636], ["H", "1a", 0.1264, 0.4038, 0.2179], ["H", "1a", 0.1857, 0.8863, 0.0129], ["H", "1a", 0.2605, 0.2275, 0.7795], ["H", "1a", 0.399, 0.4605, 0.9335], ["H", "1a", 0.4728, 0.1499, 0.9208], ["H", "1a", 0.4934, 0.1269, 0.2185], ["H", "1a", 0.6296, 0.8367, 0.2223], ["H", "1a", 0.6814, 0.8238, 0.0611], ["H", "1a", 0.813, 0.5989, 0.4846], ["H", "1a", 0.7945, 0.4424, 0.1601], ["H", "1a", 0.9679, 0.3869, 0.8334], ["O", "1a", 0.3235, 0.5816, 0.0845], ["N", "1a", 0.1184, 0.248, 0.0004], ["N", "1a", 0.6274, 0.709, 0.7988], ["N", "1a", 0.6909, 0.7278, 0.8887], ["N", "1a", 0.7741, 0.9938, 0.066], ["N", "1a", 0.9423, 0.0154, 0.8353], ["F", "1a", 0.0549, 0.9277, 0.6416], ["F", "1a", 0.2111, 0.3717, 0.565], ["F", "1a", 0.3644, 0.9417, 0.4764], ["F", "1a", 0.554, 0.472, 0.3314], ["F", "1a", 0.6185, 0.7624, 0.6222], ["F", "1a", 0.6759, 0.1488, 0.6655]], "relaxed_in": "r²SCAN+rVV10", "starting_structure": "a measured one from the Crystallography Open Database"}, "values": {"refractive_index_at_long_wavelengths": 1.66, "electronic_permittivity": 2.77, "refractive_index_at_589_nm": 1.69, "refractive_index_at_589_nm_by_polarisation": {"at 26° from a": 1.6, "at 22° from b": 1.68, "at 38° from c": 1.78}, "birefringence_at_long_wavelengths": 0.163, "birefringence_at_589_nm": 0.18, "abbe_number": 38, "onset_of_direct_absorption_at_1_per_μm_eV": 5.3, "onset_above_band_gap_eV": 0.42, "onset_of_direct_absorption_at_10_per_μm_eV": 5.44, "direct_absorption_at_589_nm_per_μm": 0, "efficiency_of_an_ideal_solar_cell_0.5_μm_thick_by_direct_absorption_percent": 0.0}, "ground_state": {"method": "r²SCAN+rVV10", "program": "dft", "energy_above_hull_meV_per_atom": 314, "magnetic_order": "none"}, "notes_on_the_results": {"notes": ["Every transition is moved up by 1.08 eV, which makes the least direct gap 5.14 eV, as in HSE06. The band gap in HSE06 is 4.88 eV, and without phonons nothing is absorbed between the two.", "The transition across r²SCAN+rVV10's least direct gap, at the zone-boundary point k = (0.5, 0, 0), is weak: its Kane energy 2|p|²/m is 0.04 eV, as a mean over polarisations. The first transition at that point whose mean Kane energy is 1 eV or more lies 0.67 eV higher.", "Some polarisation reaches 1 per μm at 5.29 eV, and at 5.67 eV all of them do, a spread of 0.39 eV. The first polarisation lies at 27° from c and the last at 44° from a, 82° apart.", "Up to 12 eV, the mean ε₂, smoothed by 0.1 eV, has peaks of 2.4 at 6.4 eV and 3.6 at 7.0 eV."]}, "run_times": {"this_property": ["HSE06 single point with band energies (41 atoms, 16 k-points, bands at 4 k-points): 29 s on 16 vCPUs (AMD EPYC).", "r²SCAN+rVV10 single point with independent-particle optics (41 atoms, 50 k-points, 171 bands, k·p interpolation between the k-points): 60 s on 16 vCPUs (AMD EPYC).", "r²SCAN+rVV10 single point with independent-particle optics (41 atoms, 50 k-points, 1 k-point for the optics, 61 empty bands): 42 s on 16 vCPUs (AMD EPYC).", "Together these used 35 vCPU-minutes."]}}